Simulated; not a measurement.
{"formula": "C22H24S2", "space_group": "P-1", "property": "relaxed structure and formation energy", "method": {"name": "r²SCAN+rVV10", "program": "dft", "known_error": "On molecular and organic crystals with hydrogen in our tests, none with a Hubbard U, it put 14 formation energies 0.1 eV per atom below their measured enthalpies, and made volumes 5% too small, on average. Its competing phases and elements may have used any of our builds. Put on one zero, their energies agreed within 0.13 meV per atom in nine of ten, but about one magnetic run in fifty ended in another state."}, "notes": ["The hull is built from a list of measured and predicted phases of these elements, in the same method. Most of those were relaxed by a learned potential and then loosely by DFT, which in a few left the potential's cell as it was.", "The formation energy leaves out zero-point energy, which matters with so much hydrogen.", "The cohesive energy is relative to free atoms, and not to free molecules.", "An organic compound can lie far above the hull and still keep, since its bonds change only over high barriers.", "The groups are judged by their atoms' distances, and leave out bonds to metals.", "A label such as C1 counts that element's sites, in the structure's order.", "The formation energy is relative to graphite, H₂ molecules and orthorhombic S₈.", "Our list of phases has no other structure of this formula, so none was compared.", "In a crystal of molecules, the gap in r²SCAN+rVV10 was typically 35 to 45% narrower than by G₀W₀ in our tests."], "values": {"formation_energy_eV_per_atom": -0.067, "energy_above_hull_meV_per_atom": 94, "cohesive_energy_eV_per_atom": 4.9, "band_gap_eV": 2.8, "gap_is_direct": true, "least_direct_gap_eV": 2.8, "density_g_per_cm3": 1.35, "volume_Å3_per_atom": 9.05, "magnetic_order": "none", "covalent_groups_of_non_metals_per_formula_unit": {"C22H24S2": 1}, "dimensions_of_bonding": 0, "is_polar": false, "nearest_neighbours_Å": {"C–H": 1.08, "C–C": 1.38, "C–S": 1.73}, "neighbours": {"C1, C2 and C3": "1 H at 1.08 to 1.09 Å and 2 C at 1.38 to 1.41 Å (C–C–C 119 to 122°)", "C4 and C8": "3 C at 1.39 to 1.50 Å", "C5, C9 and C10": "2 H at 1.09 to 1.10 Å (106 to 107° apart) and 2 C at 1.50 to 1.53 Å (C–C–C 112 to 113°)", "C6 and C11": "2 C at 1.38 to 1.42 Å (114 to 121° apart) and 1 S at 1.73 to 1.75 Å", "C7": "3 H at 1.09 Å and 1 C at 1.52 Å", "H1, H2, H3, H4, H5, H6, H7, H8, H9, H10, H11 and H12": "1 C at 1.08 to 1.10 Å", "S": "2 C at 1.73 and 1.75 Å (91° apart)"}, "lowest_mixture_of_other_formulas": [{"formula": "CH4", "space_group": "I-43m", "share_of_atoms": 0.625, "formation_energy_eV_per_atom": -0.258, "structure_is_from": "the Materials Project"}, {"formula": "C", "share_of_atoms": 0.333}, {"formula": "S", "share_of_atoms": 0.042}], "energy_above_that_mixture_meV_per_atom": 94}, "measured": ["Measured at 300 K: a = 4.643 Å, b = 7.652 Å, c = 13.444 Å, α = 86.19°, β = 82.18° and γ = 84.25° (Minemawari et al., Chemistry of Materials, 2017; COD 4002735). The relaxed volume is 7.6% smaller. In the measured cell, the relaxed fractional coordinates put every atom but H within 0.18 Å of its measured place, and every H within 0.37 Å. A measured place of H is often rough, above all where it was found with X-rays, which hardly see H and put it too near the atom that it is bonded to.", "Measured: volume 9.79 Å³/atom (300 K, diffraction)."], "structure": {"cell": {"a": 4.435, "b": 7.508, "c": 13.324, "alpha": 88.09, "beta": 81.08, "gamma": 82.51}, "sites": [["C", "2i", 0.0066, 0.1677, 0.1193], ["C", "2i", 0.0439, 0.5012, 0.2035], ["C", "2i", 0.1493, 0.6151, 0.7472], ["C", "2i", 0.1723, 0.7816, 0.7886], ["C", "2i", 0.2067, 0.03, 0.6584], ["C", "2i", 0.2021, 0.2836, 0.0693], ["C", "2i", 0.2245, 0.2919, 0.5337], ["C", "2i", 0.2224, 0.4527, 0.1101], ["C", "2i", 0.3751, 0.9084, 0.732], ["C", "2i", 0.3978, 0.1693, 0.6048], ["C", "2i", 0.4331, 0.5462, 0.0434], ["H", "2i", -0.007, 0.0386, 0.0873], ["H", "2i", -0.0083, 0.0971, 0.7004], ["H", "2i", 0.0205, 0.3696, 0.5754], ["H", "2i", 0.0558, 0.6304, 0.2359], ["H", "2i", 0.1374, 0.947, 0.6019], ["H", "2i", 0.1471, 0.2145, 0.4767], ["H", "2i", 0.2904, 0.577, 0.6751], ["H", "2i", 0.3681, 0.3869, 0.493], ["H", "2i", 0.4527, 0.9921, 0.7861], ["H", "2i", 0.39, 0.8993, 0.4377], ["H", "2i", 0.4699, 0.2498, 0.662], ["H", "2i", 0.4184, 0.1674, 0.3097], ["S", "2i", 0.4421, 0.2452, 0.9531]], "relaxed_in": "r²SCAN+rVV10", "before_relaxation": {"source": "a measured one from the Crystallography Open Database", "space_group": "P-1", "cell": {"a": 4.643, "b": 7.652, "c": 13.444, "alpha": 86.19, "beta": 82.18, "gamma": 84.25}, "sites": [["C", "2i", 0.0248, 0.1651, 0.1178], ["C", "2i", 0.0616, 0.4886, 0.197], ["C", "2i", 0.1265, 0.6292, 0.7551], ["C", "2i", 0.1466, 0.7905, 0.7936], ["C", "2i", 0.1959, 0.0384, 0.6617], ["C", "2i", 0.2125, 0.2811, 0.0676], ["C", "2i", 0.2268, 0.2909, 0.5316], ["C", "2i", 0.2324, 0.4467, 0.1071], ["C", "2i", 0.3476, 0.92, 0.7379], ["C", "2i", 0.386, 0.1752, 0.6067], ["C", "2i", 0.4366, 0.5434, 0.0408], ["H", "2i", 0.014, 0.0567, 0.0917], ["H", "2i", 0.0201, 0.0985, 0.6961], ["H", "2i", 0.0549, 0.3516, 0.5661], ["H", "2i", 0.0734, 0.5953, 0.2248], ["H", "2i", 0.1377, 0.9661, 0.6127], ["H", "2i", 0.172, 0.2193, 0.4826], ["H", "2i", 0.2422, 0.5993, 0.6956], ["H", "2i", 0.3528, 0.3751, 0.4985], ["H", "2i", 0.4118, 0.9919, 0.786], ["H", "2i", 0.4385, 0.8842, 0.4282], ["H", "2i", 0.4443, 0.2483, 0.6554], ["H", "2i", 0.481, 0.1444, 0.2964], ["S", "2i", 0.442, 0.2505, 0.9555]]}}, "notes_on_the_results": {"notes": ["DFT reaches this structure both by itself and after a learned potential has taken the relaxation's first steps. No distortion of lower symmetry was looked for, except any that an order of spins or orbitals brings, so the crystal may be unstable against one.", "Its volume ends 8% smaller than in the measured structure from which it began. The calculation leaves out thermal and zero-point expansion.", "The strongest bonds, judged by their lengths, form separate C₂₂H₂₄S₂ groups, and the shortest contact between those is H–H at 2.21 Å. Between atoms other than H it is C–C at 3.44 Å.", "No moments survive from a start with parallel spins.", "The band gap is direct, at the zone-boundary point k = (0.5, 0.5, 0.5). The valence bands are as high at the zone-boundary point k = (0.5, 0, 0), to within 0.01 eV. Here k is in the reciprocal axes of the conventional cell."]}, "run_times": {"relaxation_and_ground_state": ["The learned potential PET-MAD, first guess at the structure, which DFT may not use (48 atoms): 38 s on 4 vCPUs (AMD EPYC).", "r²SCAN+rVV10 single point, 2 runs (48 atoms, 24 k-points, spin-polarised): 9 to 12 s each on 16 vCPUs (AMD EPYC).", "r²SCAN+rVV10 relaxation, 5 runs (48 atoms): from 7 s (24 k-points, 2 steps) to 20 s (24 k-points, 14 steps) on 16 vCPUs (AMD EPYC), summing to 68 s.", "r²SCAN+rVV10 single point with band energies, 2 runs (48 atoms, 24 k-points): 9 s (bands at 14 k-points) and 16 s (bands at 70 k-points) on 16 vCPUs (AMD EPYC).", "Together these used 33 vCPU-minutes."]}}